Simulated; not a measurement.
{"formula": "Cu6Zn3As4S12", "space_group": "R3", "property": "point defect", "of": {"defect": "Cu vacancy", "site": ["Cu", "9b", 0.037, 0.592, 0]}, "method": {"name": "r²SCAN supercell at one k-point, searched from several starting structures in PBEsol, corrected for its size, and set against HSE06's band edges", "program": "VASP 6.6.1, with our DFT code for the band edges and the permittivity, and pydefect 0.10.1 for the correction", "known_error": "This sort of defect wasn't checked systematically, but donors' levels deeper than 0.1 eV were 0.4 eV from measured ones on average, and anion vacancies' 0.6 eV; formation energies were 0.5 eV off for Schottky and Frenkel pairs, nearly all in halides, and a like calculation of neutral oxygen vacancies was 0.8 eV off."}, "notes": ["The remaining notes are on the crystal's structure and ground state.", "r²SCAN puts Cu's and Ag's filled d levels too high, so such a compound's gap is typically 0.6 to 1.1 eV too narrow, and can close."], "caution": "Some of these results are doubtful; see the notes after them.", "structure": {"cell": {"a": 13.43, "c": 9.141}, "sites": [["Cu", "9b", 0.037, 0.592, 0], ["Cu", "9b", 0.0526, 0.1674, 0.6776], ["Zn", "9b", 0.1067, 0.3584, 0.9963], ["As", "3a", 0, 0, 0.3121], ["As", "9b", 0.1629, 0.1168, 0.9969], ["S", "9b", 0.0311, 0.5977, 0.7501], ["S", "9b", 0.0453, 0.1694, 0.4274], ["S", "9b", 0.1052, 0.3551, 0.7393], ["S", "9b", 0.1921, 0.1317, 0.7541]], "relaxed_in": "r²SCAN", "starting_structure": "a calculated one from the Materials Cloud three-dimensional crystals database, as copied in the data set Massive Atomic Diversity"}, "values": {"host_band_gap_eV": 1.64, "stable_charges": [0, -1], "transition_levels": [{"charges": "0/-1", "above_valence_band_eV": 0.07, "below_conduction_band_eV": 1.57, "kind": "shallow acceptor"}], "formation_energy_with_fermi_level_at_valence_band_top_eV": {"0": 0.72, "-1": 0.79}, "formation_energy_with_fermi_level_in_mid_gap_eV": -0.03, "growth_for_these_energies": {"favours_the_defect": "most", "chemical_potentials_from_elements_at_0_K_eV": {"Cu": -0.45}, "in_equilibrium_with": ["the phases into which the crystal would decompose, in its place", "elemental As", "solid As₄S₄ from the Materials Project", "solid Cu₉As₄S₁₂ (structure by analogy)"]}}, "ground_state": {"method": "r²SCAN", "program": "our DFT code", "energy_above_hull_meV_per_atom": 32, "magnetic_order": "none"}, "notes_on_the_results": {"notes": ["Charges from +1 to −1 were calculated, in a supercell of 50 atoms whose images lie 9.9 Å apart. There, at one mean-value k-point, away from Γ, VASP relaxed seven defect structures with PBEsol, and then, with r²SCAN, the best at each charge that the defect held. A relaxation stops, often at its first step in the second functional, once it is predicted to gain under 4 meV more in the first or 8 meV in the second, and that gain is counted. One that runs out of steps may have up to 50 meV left. The size correction (after Kumagai and Oba) uses a static permittivity of 12.1 to 12.3 by axis. Of two sites it is on the one that is lowest at a charge of −1, by 0.05 eV in PBEsol. Its other charges were started only there, and on another site its levels may differ.", "Aligned by the mean electrostatic potential, HSE06's valence-band top lies 0.55 eV below r²SCAN's, and its conduction-band bottom 0.16 eV above r²SCAN's, whose gap is 0.93 eV with the supercell's settings. Unless it is said below, a deep level stays put while those edges move, so its depth changes by that edge's shift.", "The level (0/−1) is shallow: no deeper state of its hole was found by a search that began in PBEsol, and a hydrogen-like model with a calculated band mass of 0.76 free-electron masses binds it by roughly 0.069 eV.", "At a charge of −1, its 4 nearest S (at first 2.29 Å away) move about 0.05 Å inwards.", "These energies put the crystal 32 meV per atom above its competing phases of other formulas, so it is taken as level with them, which narrows the chemical potentials' range or fixes them.", "With the Fermi level less than 0.85 eV below the conduction-band bottom its energy is below zero, so it would form until it had pushed the Fermi level back."]}, "run_times": {"this_property": ["Our DFT code, r²SCAN single point (25 atoms, 3×3×3 k-mesh): 21 s on 4 vCPUs (AMD EPYC).", "Our DFT code, HSE06 single point with band energies (25 atoms, 28 k-points, bands at 2 k-points): 4.5 min on 16 vCPUs (AMD EPYC).", "Our DFT code, r²SCAN single point with band energies (25 atoms, 54 k-points, bands at 4 k-points): 17 s on 16 vCPUs (AMD EPYC).", "Our DFT code, r²SCAN DFPT Γ-point phonons, permittivity and Born charges with their ground state (25 atoms, 4×4×4 k-mesh, further k-points of its own for the field's response): 6.5 min on 16 vCPUs (AMD EPYC).", "pydefect, finite-size charge corrections, 6 runs: 2 to 3 s each on 4 vCPUs (AMD EPYC), summing to 13 s.", "Its runs, timed or not, include those on the perfect crystal, and any on an element, but not those behind its hull of competing phases."]}}